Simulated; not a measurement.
{"fragment": "CH3NC", "formula": "C2H3N", "face": "RuAl(110)", "about": "Part of a network of reactions for the thermal atomic layer deposition of RuAl on itself. The slab was cut from the crystal at rev-vdW-DF2's lattice (a = 2.993 Å), and is 6.3 Å thick, with its lowest 50% of atoms held and Al and Ru outermost. In rev-vdW-DF2 its surface energy is 42% above that of the lowest face that was tried, (100), at chemical potentials midway between those of the film's equilibria with its two neighbouring solids. In rev-vdW-DF2's tests of this slab with Cl, CO and an adatom, a finer k-mesh than the energies' moved an energy of adsorption by up to 0.007 eV (0.4%), a wider cell (where the site was the same) by 0.01 eV (0.6%), and more held layers by 0.05 eV (2.7%), where the percentages are of those energies' mean size. The clean slab has no moment in rev-vdW-DF2, but r²SCAN+rVV10 has a magnetic state that is 1 meV an atom lower, which isn't used.", "method": "Plane-wave PAW DFT. rev-vdW-DF2 made the structures and vibrations, from starts that learned potentials proposed, and r²SCAN+rVV10, optB88-vdW and RPBE are single points on those structures. optB88-vdW is close kin to rev-vdW-DF2, so their agreement shows little, and RPBE has no dispersion, so it binds large fragments too weakly. A star marks what is adsorbed. Each fragment is alone in its cell on a clean face, where a film that grows is crowded and rough. Energies are electronic, with no zero-point energy unless they say so. The slab is Al32Ru32, with its lowest 32 atoms held, in a cell of 1.01 nm² by 25 Å, with a dipole correction. Its k-mesh is 2×2 shifted for structures and 3×3 for energies, which are extrapolated from a Gaussian smearing of 0.2 eV. Each energy had a search for lower electronic states. rev-vdW-DF2's also tested for a magnet, and the other methods have spin only where it found one. Free molecules and solids were relaxed in rev-vdW-DF2 too, in cells and meshes of their own, and each method has one cutoff for them and the slab. Atoms count as bonded within 1.22 times the sum of their covalent radii plus 0.1 Å, and hollows of different stacking aren't told apart. Wavenumbers are with the slab held still, so by the reduced mass the stretch of a bond to one of its atoms is too low, by up to about half where that atom is much the lighter.", "search": "The learned potential PET-MAD relaxed 112 starts, which were made by docking it at random sites. It then tried 64 changes to the lowest. Another learned potential relaxed 144 more starts. DFT relaxed 5 of the proposed structures.", "known_errors": ["Against 9 binding energies of H, O and small molecules on Ru, Rh and Ir, derived from measurements, the mean absolute error was 0.33 eV (29% of the mean size) in rev-vdW-DF2, 0.49 (43%) in r²SCAN+rVV10, 0.33 (29%) in optB88-vdW and 0.29 (25%) in RPBE. In rev-vdW-DF2, all of them were too strong. RPBE's error is mostly that of NH₃ and two alkanes, which it binds too weakly or not at all. In rev-vdW-DF2, 7 differences between them of over 0.2 eV (0.61 on average) were 25% off, and 100% had the right sign. So rev-vdW-DF2 missed our pass mark (0.2 eV and 25%, with differences under 50% off and 85% right in sign). Trends between faces are barely tested. No measured case had a halogen, a precursor or a large ligand, or was on Mo or a compound.", "A random 75 early fragments were searched again, about three times as hard and from another seed. In rev-vdW-DF2 that found a state over 0.1 eV lower (3% of a mean formation energy) in 6 of them, by at most 0.8 eV. The larger ones among them had had about 50 to 65 starts on PET-MAD, where later ones have 112."], "formation_energy_eV": {"reaction": "2 CH4(g) + NH3(g) → CH3NC* + 4 H2(g)", "rev-vdW-DF2": 1.88, "r²SCAN+rVV10": 2.13, "optB88-vdW": 1.89, "RPBE": 2.73, "range": "0.85 eV, 39% of their mean size (0.25 eV without RPBE)", "signs": "agree"}, "in_rev-vdW-DF2": {"bonded": "C to 2 Ru; N to 1 Ru", "bonds_to_the_slab_Å": {"C1–Ru(s)": [1.91, 2.17], "N2–Ru(s)": [2.16]}, "own_bonds_Å": {"C1–N2": 1.25, "N2–C3": 1.44, "C3–H4": 1.1, "C3–H5": 1.1, "C3–H6": 1.1}, "bader_charge_e": -0.52, "bader_charges_e": {"C1": 0.26, "N2": -1.28, "C3": 0.39, "H4": 0.04, "H5": 0.04, "H6": 0.04}, "work_function_eV": {"clean": 4.91, "with_it": 4.28}, "d_band_centre_of_the_bonded_atoms_when_clean_eV": -0.83, "largest_move_of_a_slab_atom_Å": 0.16, "wavenumbers_cm-1": "34 98 111 142 280 295 299 491 961 1087 1097 1380 1419 1438 1685 2931 2995 3016", "poses_and_their_eV_above_it_on_the_structures_mesh": [["C to 2 Ru; N to 1 Ru", 0.0], ["C to 2 Ru", 0.2], ["C to 1 Al and 2 Ru; N to 1 Al and 1 Ru", 0.31]], "structure_Å": "C1 0.00 0.00 1.50; N2 -0.61 -0.86 2.17; C3 -0.78 -1.22 3.56; H4 -0.33 -2.21 3.74; H5 -1.85 -1.28 3.79; H6 -0.30 -0.47 4.20; Ru(s) 0.77 1.10 0.13; Ru(s) -0.97 -1.36 0.10"}, "run_times": ["a search for a fragment's poses with the learned potential PET-MAD (70 atoms): 495 s on 16 vCPUs (Intel Xeon).", "relaxations with a learned potential, and not DFT (70 atoms): 26 s on one shared H100.", "rev-vdW-DF2 relaxation of a slab, 6 runs (64 to 70 atoms): 22 to 451 s each on 16 vCPUs (AMD EPYC, Intel Xeon).", "rev-vdW-DF2 single point on a slab, with a search for lower electronic states, 3 runs (64 to 70 atoms): 15 to 615 s each on 16 vCPUs (AMD EPYC, Intel Xeon).", "r²SCAN+rVV10 single point on a slab, with a search for lower electronic states, 2 runs (64 to 70 atoms): 122 to 202 s each on 16 vCPUs (AMD EPYC, Intel Xeon).", "optB88-vdW single point on a slab, with a search for lower electronic states, 2 runs (64 to 70 atoms): 29 to 106 s each on 16 vCPUs (AMD EPYC, Intel Xeon).", "RPBE single point on a slab, with a search for lower electronic states, 2 runs (64 to 70 atoms): 24 to 35 s each on 16 vCPUs (AMD EPYC).", "rev-vdW-DF2 force constants of an adsorbate by finite differences in the DFT code (70 atoms): 608 s on 16 vCPUs (Intel Xeon)."]}